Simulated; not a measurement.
{"formula": "Si3CCl7", "space_group": "C2/c", "property": "Bader charges", "method": {"name": "r²SCAN+rVV10, with Bader's analysis of the density", "program": "our DFT code", "known_error": "In our tests on over 100 crystals, our DFT code's and VASP's mean charges of an element differed by 0.01 e in the median, and by about 0.3 e at most, in perchlorates, where our DFT code's match a calculation with all the electrons."}, "notes": ["Sites are numbered by element in the order of the structure's list, and are given only where an element's atoms differ by 0.05 e or more.", "A Bader charge is not an oxidation state: in a salt it's usually smaller, and in an alloy it also counts how the atoms share the space.", "Our own script averages the atoms' charges, and gives any maximum of the density on a bond between two like atoms of a non-metal or metalloid to those atoms.", "The remaining notes are on the crystal's structure and ground state.", "In a crystal of molecules, the gap in r²SCAN+rVV10 was typically 35 to 45% narrower than by G₀W₀ in our tests."], "structure": {"cell": {"a": 15.439, "b": 8.462, "c": 16.89, "beta": 102.21}, "sites": [["Si", "8f", 0.045, 0.1851, 0.3161], ["Si", "8f", 0.0677, 0.4701, 0.2185], ["Si", "8f", 0.1305, 0.4905, 0.4127], ["C", "8f", 0.0521, 0.4106, 0.3237], ["Cl", "8f", 0.0121, 0.076, 0.1], ["Cl", "8f", 0.0972, 0.2967, 0.7133], ["Cl", "8f", 0.102, 0.2847, 0.9402], ["Cl", "8f", 0.1325, 0.3538, 0.512], ["Cl", "8f", 0.161, 0.3519, 0.1742], ["Cl", "8f", 0.1669, 0.0853, 0.3281], ["Cl", "8f", 0.2545, 0.4909, 0.3886]], "relaxed_in": "r²SCAN+rVV10", "starting_structure": "a calculated one from the Materials Project"}, "values": {"mean_charges_e": {"Si": 2.7, "C": -2.79, "Cl": -0.76}, "charges_of_unlike_sites_e": {"Si1": 2.2, "Si2": 2.91, "Si3": 2.98}, "mean_basin_volumes_Å3": {"Si": 5.8, "C": 18.3, "Cl": 32.8}}, "ground_state": {"method": "r²SCAN+rVV10", "program": "our DFT code", "energy_above_hull_meV_per_atom": 67, "magnetic_order": "none"}, "run_times": {"this_property": ["Our DFT code, r²SCAN+rVV10 single point with Bader charges (44 atoms, 50 k-points): 65 s on 16 vCPUs (Intel Xeon)."]}}